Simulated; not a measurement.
{"formula": "Ca2AgGa5", "space_group": "Cmcm", "property": "optical response and colour of a metal", "method": {"name": "r²SCAN", "program": "dft", "known_error": "In our tests on 21 metals, its reflectance near 633 nm missed the measured one by 4 percentage points in the median, but by 19 to 28 in copper, TiN and AuAl₂, and in an earlier test by 38 in VN."}, "notes": ["The spectrum is that of independent particles, without local fields or spin–orbit coupling. The free electrons' damping isn't calculated, but taken as 0.1 eV. The transitions between bands are smeared by 0.1 eV, and their lifetimes, which would smooth peaks and dips, are left out.", "A reflectance is a flat surface's at normal incidence, and the colour is that of its mirror reflection in daylight. They and ε are means over polarisations. The film is free-standing and has that mean ε, and the sunlight is AM1.5G. The sphere is far smaller than the wavelength, and a value for a range is a mean over photon energy. The dip is the lowest clear local minimum from 390 to 750 nm, and its place is only rough.", "The lowest plasmon is taken as the first energy at which ε₁ rises through zero with an ε₂ under 2, or under 5 if that zero is sharp. The strongest peak of energy loss can lie far higher. Over 8 eV ε₁ often grazes zero, so the plasmon can be many eV wide, and another zero could have counted. Its energy hasn't been tested against measurement."], "structure": {"cell": {"a": 4.269, "b": 16.785, "c": 9.169}, "sites": [["Ca", "4a", 0, 0, 0], ["Ca", "4c", 0, 0.1981, 0.25], ["Ag", "4c", 0, 0.553, 0.25], ["Ga", "4c", 0, 0.4016, 0.25], ["Ga", "8f", 0, 0.1927, 0.6065], ["Ga", "8f", 0, 0.3531, 0.524]], "relaxed_in": "r²SCAN", "starting_structure": "a calculated one from the Alexandria database"}, "values": {"unscreened_plasma_energy_of_free_electrons_eV": 3.87, "least_unscreened_plasma_energy_over_polarisations_eV": 2.61, "polarisation_of_plasmon_and_onset": "along a", "lowest_plasmon_eV": 12.5, "interband_onset_eV": null, "reflectance_percent": {"450 nm": 62, "550 nm": 59, "633 nm": 62, "650 nm": 62}, "permittivity_at_633_nm": {"ε1": -4.7, "ε2": 26}, "dip_in_reflectance": {"wavelength_nm": 530, "reflectance_percent": 59}, "interband_ε2": {"0.5 eV": 47, "0.75 eV": 52, "1 eV": 44, "1.25 eV": 31, "1.5 eV": 32, "2 eV": 25, "3 eV": 16, "5 eV": 4.7}, "plasmonic_quality_−ε1/ε2_at_633_nm": 0.18, "colour_CIELAB": {"L*": 82, "a*": 2, "b*": -1, "C*": 2}, "sunlight_absorbed_by_an_opaque_piece_percent": 37, "daylight_through_a_10_nm_film_percent": 18, "width_of_hyperbolic_range_eV": 0.0, "absorption_of_a_small_sphere_in_water_um2_per_um3": {"400 to 700 nm": 12, "700 to 1350 nm": 4.2}, "mean_interband_ε2_from_800_to_2500_nm": 41}, "ground_state": {"method": "r²SCAN", "program": "dft", "energy_above_hull_meV_per_atom": 51, "magnetic_order": "none"}, "notes_on_the_results": {"notes": ["The free electrons' plasma energy is 3.87 eV (4.8 along a, 2.6 along b and 3.9 along c). The plasmon is given for light polarised along a, where the crystal conducts best. That polarisation's ε₁ first rises through zero at 1.07 eV, but with an ε₂ of 20 that is too damped to count as a plasmon. The lowest zero that is sharp, or has little loss, is the plasmon at 12.50 eV.", "For light polarised along a, the ε₂ of the transitions between bands is already over 1 at 0.3 eV, the lowest energy that is looked at, so no onset is given. A clear window, in which it stays under 1 just above the plasmon, is looked for only where the plasmon lies under 5 eV.", "At 633 nm, depending on the polarisation, it reflects 61% along a, 61% along b and 63% along c, a contrast of 2 points.", "The absorption of a small sphere of it in water has no strong, clear peak between 0.5 and 5 eV, but rises to 104 μm² per μm³ by 5 eV. The sphere's plasmon needs ε₁ near −3.5 and a small ε₂.", "From 1.07 eV to 1.86 eV, ε₁ is negative for one polarisation and positive for another, and that is the widest of several such stretches. But to count as hyperbolic it has to be larger in size than ε₂ in both, and no such range is 0.05 eV wide. Within that stretch it comes nearest at 1.20 eV, where ε is 7.9 + 20i along a, −14 + 40i along b and −2.6 + 40i along c."]}, "run_times": {"this_property": ["r²SCAN single point with independent-particle optics (16 atoms, 192 k-points, 96-point k-mesh for the optics, 220 bands, k·p interpolation between the k-points): 1.9 min on 16 vCPUs (Intel Xeon)."]}}